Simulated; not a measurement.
{"formula": "MgIn2S4", "space_group": "P4_122", "property": "refractive index and optical absorption", "method": {"name": "r²SCAN by independent particles, moved to HSE06's gap, without excitons, local fields, phonons or spin–orbit coupling", "program": "dft", "known_error": "In our tests on 54 crystals with direct gaps over 1.2 eV, it missed the refractive index measured below the gap by 3% on average, while Abbe numbers were about a quarter too high, and absorption near the edge was often only half the measured."}, "notes": ["The onsets share the error of HSE06's gap. In our tests on 150 semiconductors to which it gave 1 to 4 eV, HSE06 missed the measured gap by 0.3 eV on average, and was up to about 1 eV too narrow in ionic ones.", "The remaining notes are on the crystal's structure and ground state.", "The gap in r²SCAN is typically 20 to 30% too narrow, by our tests."], "caution": "Some of these results are doubtful; see the notes after them.", "structure": {"cell": {"a": 7.611, "c": 10.76}, "sites": [["Mg", "4a", 0, 0.2419, 0], ["In", "4b", 0.5, 0.2398, 0], ["In", "4c", 0.2512, 0.2512, 0.375], ["S", "8d", 0.0125, 0.2469, 0.76], ["S", "8d", 0.2476, 0.4785, 0.9932]], "relaxed_in": "r²SCAN", "starting_structure": "a calculated one from the Open Quantum Materials Database"}, "values": {"refractive_index_at_long_wavelengths": 2.45, "electronic_permittivity": 5.99, "refractive_index_at_589_nm": 2.66, "birefringence_at_long_wavelengths": 0.003, "birefringence_at_589_nm": 0.0, "abbe_number": null, "onset_of_direct_absorption_at_1_per_μm_eV": 2.27, "onset_above_band_gap_eV": 0.22, "onset_of_direct_absorption_at_10_per_μm_eV": 3.38, "direct_absorption_at_589_nm_per_μm": 0, "efficiency_of_an_ideal_solar_cell_0.5_μm_thick_by_direct_absorption_percent": 15.2}, "ground_state": {"method": "r²SCAN", "program": "dft", "energy_above_hull_meV_per_atom": 0, "magnetic_order": "none"}, "notes_on_the_results": {"notes": ["Every transition is moved up by 0.47 eV, which makes the least direct gap 2.17 eV, as in HSE06. The band gap in HSE06 is 2.05 eV, and without phonons nothing is absorbed between the two.", "The transition across r²SCAN's least direct gap, at Γ, is weak: its Kane energy 2|p|²/m is 0.92 eV, as a mean over polarisations (0.69 across c and 1.4 along c). That is summed over the 3 transitions within about 0.03 eV of the lowest. The first transition at that point whose mean Kane energy is 1 eV or more lies 0.09 eV higher.", "The polarisations' onsets lie close together: their spread, from where one reaches 1 per μm to where all do, is 0.04 eV.", "Up to 9 eV, the mean ε₂, smoothed by 0.1 eV, has peaks of 6.9 at 4.9 eV and 11 at 7.0 eV.", "The index rises by 0.1607 from 656 to 486 nm, for an Abbe number of 10.3, which doesn't count, since the crystal absorbs at or near those wavelengths.", "Sunlight (AM1.5G) offers 13.6 mA/cm² above the band gap of 2.05 eV, of which a film 500 nm thick on a mirror, with no reflection at its front, absorbs 9.5 by direct transitions. With only the radiative loss of a perfect absorber with that gap, a film's efficiency would be 15.2%."]}, "run_times": {"this_property": ["HSE06 single point with band energies (28 atoms, 3×3×3 k-mesh, bands at 5 k-points): 44 s on 16 vCPUs (AMD EPYC).", "r²SCAN single point with independent-particle optics (28 atoms, 36 k-points, 18-point k-mesh for the optics, 237 bands, k·p interpolation between the k-points): 1.8 min on 4 vCPUs (AMD EPYC).", "r²SCAN single point with independent-particle optics (28 atoms, 36 k-points, 1 k-point for the optics, 47 empty bands): 51 s on 4 vCPUs (AMD EPYC).", "Together these used 22 vCPU-minutes."]}}